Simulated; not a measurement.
{"formula": "SrBiMn2O6", "space_group": "I4mm", "property": "electric field gradients and quadrupole couplings", "method": {"name": "r²SCAN+U (U = 1.7 eV on Mn)", "program": "dft", "known_error": "In our tests on 74 crystals, none a known magnet or with a U, 83 quadrupole couplings lay typically 10% from the measured ones, but small ones can be far off, and in four salts with nearly degenerate d orbitals Fe's Mössbauer splittings were mostly 1.6 to 3 times too large."}, "notes": ["The gradients are for atoms at rest. Vzz is the tensor's principal value of largest size. A coupling is the size of eQVzz/h, for the isotope's tabulated quadrupole moment Q (Stone, IAEA, INDC(NDS)-0833, 2021, and for Bi arXiv:2503.19488). A site's number counts its element's sites in the structure's order. The gradients are calculated with harder PAW data than usual, which can change the gradients at elements other than Bi by about a tenth.", "Spin–orbit coupling is left out, which can move the gradients at and beside Bi. In our tests it moved some heavy elements' by next to nothing, and Bi's in Bi₂Se₃ by over half.", "The gradients are those of the magnetic state, whose order, uneven filling of the orbitals or slight distortion can give a site a gradient or an asymmetry that the structure's symmetry forbids. Where it makes a site's atoms differ, the largest is given. An NQR line leaves out the hyperfine field of that order, which would split it.", "The remaining notes are on the crystal's structure and ground state.", "r²SCAN+U can choose the wrong magnetic order, or give one to a crystal that really has none."], "caution": "Some of these results are doubtful; see the notes after them.", "structure": {"cell": {"a": 5.478, "c": 7.803}, "sites": [["Sr", "2a", 0, 0, 0], ["Bi", "2a", 0, 0, 0.4555], ["Mn", "4b", 0, 0.5, 0.2567], ["O", "4b", 0, 0.5, 0.0129], ["O", "8c", 0.238, 0.238, 0.2738]], "relaxed_in": "r²SCAN+U (U = 1.7 eV on Mn)", "starting_structure": "a calculated one from the Materials Project"}, "values": {"sites": {"Sr": {"Vzz_1e21_V_per_m2": 1.99, "asymmetry": 0.0, "isotope": "87Sr", "quadrupole_coupling_size_MHz": 14.7, "highest_NQR_line_MHz": 2.45}, "Bi": {"Vzz_1e21_V_per_m2": -27.9, "asymmetry": 0.0, "Vzz_axis": "along c", "isotope": "209Bi", "quadrupole_coupling_size_MHz": 285, "highest_NQR_line_MHz": 47.5}, "Mn": {"Vzz_1e21_V_per_m2": 0.74, "asymmetry": 0.56, "isotope": "55Mn", "quadrupole_coupling_size_MHz": 5.93, "highest_NQR_line_MHz": 1.69}, "O1": {"Vzz_1e21_V_per_m2": 9.91, "asymmetry": 0.4, "isotope": "17O", "quadrupole_coupling_size_MHz": 6.13, "highest_NQR_line_MHz": 1.79}, "O2": {"Vzz_1e21_V_per_m2": 7.97, "asymmetry": 0.94, "isotope": "17O", "quadrupole_coupling_size_MHz": 4.94, "highest_NQR_line_MHz": 1.32}}}, "ground_state": {"method": "r²SCAN+U", "program": "dft", "energy_above_hull_meV_per_atom": 18, "magnetic_order": "ferromagnetic"}, "notes_on_the_results": {"notes": ["By Löwdin's projections, Bi's p orbital along the axis of Vzz holds 0.60 electrons, and the two across it 0.51 each on average. These counts move charge from anions to cations, so they compare only between sites with like neighbours, and to about 0.03 electron. In our tests an imbalance of under 0.2 electron followed the gradient poorly.", "At Sr, Mn, O1 and O2, a coarser mesh of k-points may change the gradient by up to a quarter, or by 0.04 × 10²¹ V/m² where it is small.", "Where the asymmetry is near 1, Vzz's sign and axis say little.", "The remaining notes are on the crystal's structure and ground state.", "The crystal's relaxation began in space group C2 with 10 atoms in the primitive cell, and ended within 0.03 Å of the higher symmetry of space group I4mm.", "Another structure of this formula, one from the Materials Project in space group Cm, lies 7 meV per atom below the crystal.", "The electrons with a U may settle in several states, and this is the lowest that a search found in this cell.", "The crystal comes out as a metal with its U, which suits insulators: a U favours moments, and an order of charges or orbitals that would open a gap can be missed."]}, "run_times": {"this_property": ["r²SCAN+U single point with electric field gradients, 2 runs (10 atoms, spin-polarised, 800 eV cutoff): 44 s (12×12×12 k-mesh) and 72 s (15×15×15 k-mesh) on 16 vCPUs (AMD EPYC).", "r²SCAN+U single point (10 atoms, 9×9×9 k-mesh, spin-polarised): 45 s on 4 vCPUs (AMD EPYC).", "Together these used 34 vCPU-minutes."]}}